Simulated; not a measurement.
{"step": "CH3C(O)2CHC(CH3)O* → CH3C(O)2CHC(CH2)O* + H*", "face": "Rh(211)", "about": "Part of a network of reactions for the thermal atomic layer deposition of Rh on itself. The slab was cut from the crystal at rev-vdW-DF2's lattice (a = 3.811 Å), and is 8.4 Å thick, with its lowest 50% of atoms held. It has (111) terraces three atoms wide, between (100) steps. In rev-vdW-DF2's tests of this slab with Cl, CO and an adatom, a finer k-mesh than the energies' moved an energy of adsorption by up to 0.02 eV (1.3%), a wider cell (where the site was the same) by 0.006 eV (0.4%), and more held layers by 0.03 eV (1.7%), where the percentages are of those energies' mean size. The clean slab has no moment in rev-vdW-DF2, but r²SCAN+rVV10 has a magnetic state that is 2 meV an atom lower, which isn't used.", "method": "Plane-wave PAW DFT in our DFT code. rev-vdW-DF2 made the structures and vibrations, from starts that learned potentials proposed, and r²SCAN+rVV10, optB88-vdW and RPBE are single points on those structures. optB88-vdW is close kin to rev-vdW-DF2, so their agreement shows little, and RPBE has no dispersion, so it binds large fragments too weakly. A star marks what is adsorbed. Each fragment is alone in its cell on a clean face, where a film that grows is crowded and rough. Energies are electronic, with no zero-point energy unless they say so. The slab is Rh72, with its lowest 36 atoms held, in a cell of 1.07 nm² by 25 Å, with a dipole correction. Its k-mesh is 2×2 shifted for structures and 3×3 for energies, which are extrapolated from a Gaussian smearing of 0.2 eV. Each energy had a search for lower electronic states. rev-vdW-DF2's also tested for a magnet, and the other methods have spin only where it found one. Wavenumbers are with the slab held still, so by the reduced mass the stretch of a bond to one of its atoms is too low, by up to about half where that atom is much the lighter. Reactants and products are each at their lowest found, and apart, from runs that aren't among those timed here. Atoms count as bonded within 1.22 times the sum of their covalent radii plus 0.1 Å, and hollows of different stacking aren't told apart.", "search": "The learned potential PET-MAD began 18 scans and 40 guesses with the bonds half made, and refined the lowest, which it also tried at 24 other places. Another learned potential climbed from 32 copies of the lowest tops. DFT tried 2 of the lowest paths, and a lower one may exist. Moves between sites and conformers are taken to be faster than the step. One calculator jumped between all these structures, which is the likely cause of any warning on its trajectory's energy.", "known_errors": ["Against 15 barriers of small molecules on Ru, Rh, Ir and NiAl, derived from measurements (three are those of functionals that match molecular beams, one of them RPBE), the mean absolute error was 0.41 eV (46% of the mean size) in rev-vdW-DF2, 0.50 (55%) in r²SCAN+rVV10, 0.35 (39%) in optB88-vdW and 0.16 (18%) in RPBE. On average rev-vdW-DF2 put the 7 from the gas 0.56 eV (77%) too low, the 5 splittings on the surface 0.29 eV (31%) too low and the 3 recombinations 0.28 eV (22%) too high. In rev-vdW-DF2, 29 differences between them of over 0.2 eV (0.87 on average) were 58% off, and 86% had the right sign. So rev-vdW-DF2 missed our pass mark (0.2 eV and 25%, with differences under 50% off and 85% right in sign). RPBE met it. Trends between faces are barely tested. No measured case had a halogen, a precursor or a large ligand, or was on Mo or a silicide.", "A random 162 steps were searched again on PET-MAD alone, about three times as hard and from another seed. In rev-vdW-DF2 its top was over 0.1 eV lower (about 14% of a typical barrier) in 24, and that much higher in 11. Only 10 of the lower ones were converged saddles that lead to the products, and those were at most 0.5 eV lower.", "As a test of the program alone, VASP made r²SCAN+rVV10 single points on the same structures for 1099 steps of smaller fragments without spin. Its barriers differed from our DFT code's by a mean 0.004 eV (0.6% of their mean size), and by at most 0.03."], "outcome": "The top is a saddle that was converged on DFT's forces, with a negative curvature along its mode. DFT relaxations from its two sides gave the structures before and after it. Those could stop at 0.05 eV/Å, so either may be a shelf and no true minimum.", "top_above_the_reactants_eV": {"rev-vdW-DF2": 0.31, "r²SCAN+rVV10": 0.28, "optB88-vdW": 0.4, "RPBE": 0.51, "range": "0.23 eV, 61% of their mean size (0.12 eV without RPBE)"}, "reaction_energy_eV": {"rev-vdW-DF2": -0.48, "r²SCAN+rVV10": -0.58, "optB88-vdW": -0.42, "RPBE": -0.29, "range": "0.29 eV, 66% of their mean size (0.16 eV without RPBE)", "signs": "agree"}, "rates": {"about": "By transition-state theory, at kT/h over the highest in free energy of the top and the two sides, with no tunnelling, diffusion or count of equivalent paths. Where two fragments meet, a constant is per site, and is to be multiplied by both coverages. The adsorbate's atoms vibrate harmonically on a rigid slab, with imaginary modes and those under 50 cm⁻¹ raised to that, which understates the entropy of what is loosely bound.", "°C": [200, 300, 400], "forward": {"rev-vdW-DF2_zero_point_change_to_the_top_eV": -0.12, "rev-vdW-DF2_prefactor_over_the_top_at_300_°C_per_s": "2.0e+12", "log10_rate_constant_per_s": {"rev-vdW-DF2": [10.3, 10.7, 11.0], "r²SCAN+rVV10": [10.7, 11.0, 11.2], "optB88-vdW": [9.3, 9.9, 10.2], "RPBE": [8.1, 8.9, 9.4], "range": [2.6, 2.1, 1.8], "range_without_RPBE": [1.4, 1.1, 1.0]}}, "backward": {"rev-vdW-DF2_zero_point_change_to_the_top_eV": -0.02, "rev-vdW-DF2_prefactor_over_the_top_at_300_°C_per_s": "9.7e+12", "log10_rate_constant_per_s": {"rev-vdW-DF2": [4.7, 6.2, 7.2], "r²SCAN+rVV10": [4.0, 5.6, 6.8], "optB88-vdW": [4.3, 5.9, 7.0], "RPBE": [4.6, 6.1, 7.2], "range": [0.7, 0.6, 0.4], "range_without_RPBE": [0.7, 0.6, 0.4]}}}, "in_rev-vdW-DF2": {"apart": {"CH3C(O)2CHC(CH3)O*": "C to 1 Rh (×2); O to 2 Rh (×3)", "CH3C(O)2CHC(CH2)O*": "C to 1 Rh (×2); O to 1 Rh; O to 2 Rh (×2)", "H*": "H to 2 Rh"}, "along_the_path": {"before": {"eV_against_the_top_on_the_structures_mesh": -0.28, "parting_C1–H2_Å": 1.1, "bonded": "O to 1 Rh; C to 1 Rh; O to 2 Rh (×2)"}, "top": {"eV_against_the_top_on_the_structures_mesh": 0.0, "parting_C1–H2_Å": 1.45, "bonded": "C to 1 Rh (×3); H to 1 Rh; O to 1 Rh; O to 2 Rh (×2)"}, "after": {"eV_against_the_top_on_the_structures_mesh": -0.57, "parting_C1–H2_Å": 2.41, "bonded": "C to 1 Rh (×2); H to 3 Rh; O to 1 Rh; O to 2 Rh (×2)"}}, "at_the_top": {"bonds_to_the_slab_Å": {"C1–Rh(s)": [2.26], "H2–Rh(s)": [1.67], "C5–Rh(s)": [2.51], "O6–Rh(s)": [2.04], "C7–Rh(s)": [2.12], "O14–Rh(s)": [2.05, 2.12], "O15–Rh(s)": [2.09, 2.12]}, "own_bonds_Å": {"C1–C5": 1.47, "C5–O6": 1.32, "C5–C7": 1.47, "C7–C9": 1.53, "C9–C10": 1.53, "C9–O14": 1.42, "C9–O15": 1.43}, "bader_charge_e": -1.24, "bader_charges_e": {"C1": -0.1, "C5": 0.65, "O6": -1.03, "C7": -0.09, "C9": 0.94, "C10": 0.02, "O14": -0.97, "O15": -0.93}, "work_function_eV": {"clean": 5.15, "with_it": 4.67}, "d_band_centre_of_the_bonded_atoms_when_clean_eV": -1.75, "largest_move_of_a_slab_atom_Å": 0.17, "wavenumbers_cm-1": "814i 97 132 173 208 223 230 276 283 318 348 411 425 441 474 505 542 590 639 654 782 799 853 859 901 926 1037 1063 1066 1091 1137 1211 1239 1319 1342 1383 1420 1425 1722 2941 2990 2995 3016 3035 3077", "structure_Å": "C1 0.00 0.00 1.64; H2 -0.90 0.15 0.52; H3 -0.66 -0.82 1.97; H4 -0.16 0.94 2.19; C5 1.43 -0.35 1.57; O6 2.30 0.60 1.87; C7 1.96 -1.69 1.32; H8 2.91 -1.86 1.86; C9 1.05 -2.92 1.38; C10 0.71 -3.35 2.81; H11 1.63 -3.63 3.34; H12 0.04 -4.22 2.77; H13 0.21 -2.54 3.35; O14 -0.15 -2.60 0.70; O15 1.73 -4.01 0.75; Rh(s) 0.34 0.42 -0.55; Rh(s) 2.84 1.28 0.03; Rh(s) 2.51 -1.28 -0.68; Rh(s) 0.04 -2.14 -1.37; Rh(s) -1.49 -3.99 0.02; Rh(s) 2.15 -3.83 -1.31; Rh(s) 0.66 -5.65 0.02"}}, "run_times": ["a search for a fragment's poses with the learned potential PET-MAD (87 atoms): 802 s on 16 vCPUs (AMD EPYC).", "a search for a step's saddles with the learned potential PET-MAD (87 atoms): 576 s on 16 vCPUs (AMD EPYC).", "rev-vdW-DF2 search for a saddle and its ends in our DFT code, with the learned potential PET-MAD choosing the steps (87 atoms): 1,269 s on 16 vCPUs (Intel Xeon).", "rev-vdW-DF2 relaxation of a slab in our DFT code (72 atoms): 34 s on 16 vCPUs (AMD EPYC).", "rev-vdW-DF2 single point on a slab in our DFT code, with a search for lower electronic states, 3 runs (72 to 87 atoms): 25 to 363 s each on 16 vCPUs (AMD EPYC).", "r²SCAN+rVV10 single point on a slab in our DFT code, with a search for lower electronic states, 2 runs (72 to 87 atoms): 122 to 221 s each on 16 vCPUs (AMD EPYC).", "optB88-vdW single point on a slab in our DFT code, with a search for lower electronic states, 2 runs (72 to 87 atoms): 38 to 58 s each on 16 vCPUs (AMD EPYC).", "RPBE single point on a slab in our DFT code, with a search for lower electronic states, 2 runs (72 to 87 atoms): 29 to 60 s each on 16 vCPUs (AMD EPYC, Intel Xeon).", "searches for saddles and their ends with a learned potential, and not DFT (87 atoms): 19 s on one shared H100.", "rev-vdW-DF2 force constants of an adsorbate by finite differences in our DFT code, 3 runs (87 atoms): 746 to 1,233 s each on 16 vCPUs (AMD EPYC, Intel Xeon)."]}